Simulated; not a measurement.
{"what": "Modifying a surface, as before an etch: added Br, on bare Ge(100), with buckled dimers (p(2×2))", "coverage": "8 Br atoms in the cell, which is 6.3 per nm², or 1 for each (1×1) cell of the unreconstructed face", "series": "The coverage changes, through 2, 4, 6, 8, 10, 12 and 16 in the cell.", "method": "Plane-wave PAW DFT in our DFT code, with a smooth cutoff centred on 570 eV, a Γ-centred 3×3 mesh, a dipole correction, and Gaussian smearing of 0.02 eV, extrapolated to zero. Slabs and gases were relaxed in r²SCAN+rVV10. RPBE, rev-vdW-DF2 and HSE06 are single points on the r²SCAN+rVV10 structures and lattice, and of those only rev-vdW-DF2 has dispersion. The cell keeps the untreated lattice, so a modified layer can be strained. Energies have no zero-point, thermal or spin–orbit terms, and none is a barrier. Each slab's energy had a search for lower electronic states, spin-polarised ones included (a lighter one in HSE06). Each gas is the lowest of a few shapes, in each functional's own lowest spin, which needn't be the measured ground state.", "starting_surface": "Ge₅₆H₁₆, over 128.0 Å². The slab was cut from the bulk crystal, with 7 atomic layers and an H-capped back. The lowest 2 layers and their H are held. The p(2×2) buckling stands in for the real face's closely related c(4×2).", "search": "Basin hopping with short anneals, on the learned potentials PET-MAD-XS and PET-MAD-S (1.6), which have no spin, tried 8,039 structures, with the added atoms on the surface, in its bonds and beneath it. The lowest structures on like materials, from other starting surfaces and with other added elements were also tried here, first on a learned potential. The surface's own atoms could move, but none was added or lost. A structure didn't count if a molecule had come off, if two like added atoms had bonded, if one lay among the held atoms, or if it stood over 6 Å above the starting top. DFT calculated 15 of them and relaxed 3, with PET-MAD-S choosing the optimiser's steps. The lowest in this cell needn't be the real surface's form, nor one that it can reach.", "known_errors": "This kind's check against measurements passed for structures, and missed for energies and levels. In r²SCAN+rVV10, 25 bond lengths of adatoms on metals, Si and Ge were off by a mean 1.3% (0.03 Å), and the commonest site was right in all 30 layers, though for I on Ni(100) the lowest structure was a rebuilt one, and not the measured overlayer. It overbound H, O, Cl and I on metals by a mean 12% of the bond to the free atom (0.41 eV in 14 cases, against a mark of 8%), and by 28% in the four with a halogen. On those 14, rev-vdW-DF2 erred by 12% and RPBE by 5%. They take the lowest calculated coverage, which can be below the measured one. In r²SCAN+rVV10, eight changes of a work function, ionisation energy or electron affinity were off by a mean 38% (0.51 eV, against a mark of 25%), and 11 of 12 measured signs were right. The largest error was 87% (2.6 eV), for O on diamond, where the search found a rebuilt layer that the real surface needn't have. No binding energy was checked on a semiconductor. Against nine measured enthalpies of reactions among main-group gases, the bare electronic energies were off by a mean 2% (0.16 eV) in r²SCAN+rVV10, 8% in RPBE, 5% in rev-vdW-DF2 and 2% in HSE06. Against four of tungsten's fluorides, which also lack spin–orbit coupling, r²SCAN+rVV10 overbound by a mean 7% (0.9 eV). Removal energies haven't been checked against measurements, and aren't etch rates. They can jump by several eV between coverages, with how well the hole heals. Of about 1,600 whose remaining atoms another calculation also reached, a fifth were over 10% lower with the rest in its lowest known form. RPBE's removal energies can be far below the others'. In one test each on Si, TiN and HfO₂, relaxing the slabs in RPBE at its own volume raised them by 1, 5 and 19% (up to 0.65 eV), which closed under a fifth of that difference. A second search, twice as hard and from another seed, ended over 0.05 eV a cell above or below the first in 3 of 78 plain overlayers, and in 33 of 76 rebuilt layers. Those 33 differed by a median 3% of the mean reaction energy (0.04 eV), and four by over 10%. On the same structures and one k-point, VASP differed from our DFT code by a mean 0.7% in both 173 reaction energies (0.01 eV) and 100 removal energies (0.03 eV).", "lowest_structure_in_r²SCAN+rVV10": "The added atoms lie on the surface, and break none of its back bonds.", "reaction_energies_eV (negative is downhill)": [{"reaction": "1/2 Br₂(g) → Br(surface)", "mean_from_the_starting_surface": {"r²SCAN+rVV10": -1.99, "RPBE": -1.43, "rev-vdW-DF2": -1.71, "HSE06": -1.77}, "methods_on_its_sign": "they agree", "mean_from_6_to_8_in_the_cell": {"r²SCAN+rVV10": -1.96, "RPBE": -1.25, "rev-vdW-DF2": -1.62, "HSE06": -1.7}}, {"reaction": "Br(g) → Br(surface)", "mean_from_the_starting_surface": {"r²SCAN+rVV10": -3.16, "RPBE": -2.54, "rev-vdW-DF2": -2.95, "HSE06": -2.91}, "methods_on_its_sign": "they agree"}, {"reaction": "HBr(g) → Br(surface) + 1/2 H₂(g)", "mean_from_the_starting_surface": {"r²SCAN+rVV10": -1.47, "RPBE": -0.95, "rev-vdW-DF2": -1.27, "HSE06": -1.23}, "methods_on_its_sign": "they agree"}], "taking_off_an_atom": {"about": "The energy to take one atom of the surface into the gas, alone or with ligands from within 5 Å. PET-MAD-S ranked up to 12 unlike atoms that have enough within that reach, mostly with only their own and the nearest others, and DFT relaxed what the easiest of those left behind. That had no further search, so each value is an upper bound on its reaction's energy in this cell. A lone atom was taken from a modified site. Bonds and moves are net changes, since a like atom can drop into the hole. Only these products were tried.", "from_this_surface": [{"leaves_as": "GeBr(g)", "its_unpaired_electrons_in_r²SCAN+rVV10": 1, "energy_eV": {"r²SCAN+rVV10": 4.8, "RPBE": 3.21, "rev-vdW-DF2": 3.96, "HSE06": 4.51}, "methods_on_the_sign": "they agree", "bonds_cut": {"Ge–Ge": 3}, "its_ligands": "It had 1 of its 1 ligand already.", "atoms_tried": 2, "largest_move_of_the_rest_Å": 1.48}, {"leaves_as": "GeBr₂(g)", "its_unpaired_electrons_in_r²SCAN+rVV10": 0, "energy_eV": {"r²SCAN+rVV10": 3.82, "RPBE": 1.63, "rev-vdW-DF2": 2.72, "HSE06": 3.22}, "methods_on_the_sign": "they agree", "bonds_cut": {"Ge–Ge": 3, "Ge–Br": 1}, "its_ligands": "It had 1 of its 2 ligands, and took 1 from other atoms.", "atoms_tried": 2, "largest_move_of_the_rest_Å": 0.43}, {"leaves_as": "GeBr₄(g)", "its_unpaired_electrons_in_r²SCAN+rVV10": 0, "energy_eV": {"r²SCAN+rVV10": 5.2, "RPBE": 2.88, "rev-vdW-DF2": 4.24, "HSE06": 4.33}, "methods_on_the_sign": "they agree", "bonds_cut": {"Ge–Ge": 3, "Ge–Br": 3}, "its_ligands": "It had 1 of its 4 ligands, and took 3 from other atoms.", "atoms_tried": 1, "largest_move_of_the_rest_Å": 0.58, "with_the_rest_in_its_lowest_known_form": {"about": "Another calculation reached a lower structure of the remaining atoms, from another starting surface on the same held atoms. Getting there from this one may take several hops, which weren't calculated.", "energy_eV": {"r²SCAN+rVV10": 4.89, "RPBE": 2.46, "rev-vdW-DF2": 3.87, "HSE06": 4.03}}}], "from_the_starting_surface": [{"leaves_as": "Ge(g)", "its_unpaired_electrons_in_r²SCAN+rVV10": 2, "energy_eV": {"r²SCAN+rVV10": 5.17, "RPBE": 4.04, "rev-vdW-DF2": 4.58, "HSE06": 4.93}, "methods_on_the_sign": "they agree", "bonds_cut": {"Ge–Ge": 3}, "atoms_tried": 4, "largest_move_of_the_rest_Å": 0.74}]}, "the_modified_layer": {"about": "All in r²SCAN+rVV10, as means over each group. For the surface's own atoms, two numbers are the values before and after the modification. Bonds are judged by distance. A back bond joins two of the starting surface's atoms, other than H and terminal groups, and counts as broken once it's 25% longer or another atom has gone into it. ICOHP (more negative for a stronger covalent bond, and not a bond energy) and the bond order ICOBI come from our DFT code's own, still provisional projection, and compare only between bonds of the same elements. Bader's charges are left out where their basins are in doubt. Löwdin's depend on the projection, and show only trends.", "added_atoms": [{"atoms": "8 Br, bonded to 1 Ge", "height_over_those_Å": 2.17, "Bader_charge_e": -0.42, "Löwdin_charge_e": -0.13, "Br–Ge": {"length_Å": 2.302, "ICOHP_eV": -6.0, "ICOBI": 0.95}}], "lowest_and_highest_added_atom_over_the_starting_top_Å": [1.75, 1.75], "mean_distance_to_the_nearest_like_added_atom_Å": {"Br": 3.95}, "the_surface's_atoms": [{"atoms": "8 Ge, bonded to 1 Br of the added atoms", "rise_Å": -0.01, "Bader_charge_e": [0.07, 0.42], "change_of_Löwdin_charge_e": 0.18, "back_bonds_an_atom": {"before": 3.0, "kept": 3.0}, "kept_back_bonds": {"to": "Ge", "length_Å": [2.5, 2.471], "ICOHP_eV": [-4.86, -4.97], "ICOBI": [0.904, 0.834]}}], "broken_back_bonds_in_the_cell": 0}, "levels_eV": {"about": "The edges are the highest filled and lowest empty levels on the mesh, from the vacuum over the top face. The whole slab's are often states of its untreated back, so the upper half's take only levels with a third or more of their weight above about the starting slab's middle, and can jump by 1 eV or more as a level crosses that share. They are a thin slab's, which may be surface states, and aren't the bulk's ionisation energy or electron affinity.", "edges": {"r²SCAN+rVV10": {"before": {"whole_slab": [-4.97, -4.65], "upper_half": [-4.97, -4.65]}, "after": {"whole_slab": [-6.04, -4.77], "upper_half": [-6.04, -4.77]}}, "HSE06": {"before": {"whole_slab": [-5.07, -4.41], "upper_half": [-5.07, -4.41]}, "after": {"whole_slab": [-6.28, -4.58], "upper_half": [-6.28, -4.58]}}}, "rise_of_the_vacuum_level_over_the_held_atoms'_potential": {"r²SCAN+rVV10": 1.04, "RPBE": 1.06, "rev-vdW-DF2": 1.07, "HSE06": 1.17}}, "other_structures": {"others_that_r²SCAN+rVV10_relaxed_to_within_0.01_to_0.2_eV_a_cell": 0}, "structure": {"about": "Relaxed in r²SCAN+rVV10, in Cartesian Å, and without its 48 deepest atoms.", "cell": [[11.313, 0.0, 0.0], [0.0, 11.313, 0.0], [0.0, 0.0, 29.0]], "added": ["Br 11.30 0.02 13.42", "Br 5.64 5.68 13.42", "Br 8.47 8.51 13.42", "Br 2.81 2.85 13.42", "Br 5.68 11.30 13.42", "Br 0.02 5.64 13.42", "Br 2.85 8.47 13.42", "Br 8.50 2.81 13.42"], "others": ["Ge 0.52 10.79 11.25", "Ge 6.18 5.13 11.25", "Ge 10.79 6.18 11.25", "Ge 9.01 7.96 11.25", "Ge 5.13 0.52 11.25", "Ge 2.30 9.01 11.25", "Ge 3.35 2.31 11.25", "Ge 7.96 3.35 11.25", "Ge 7.14 7.01 10.00", "Ge 9.96 9.84 10.00", "Ge 1.48 1.35 10.00", "Ge 4.31 4.18 10.00", "Ge 4.18 9.97 10.00", "Ge 1.35 7.14 10.00", "Ge 7.01 1.48 10.00", "Ge 9.83 4.31 10.00", "Ge 2.83 5.66 8.70", "Ge 5.66 8.49 8.70", "Ge 8.49 0.00 8.70", "Ge 0.00 2.83 8.70", "Ge 2.83 0.00 8.46", "Ge 8.49 5.66 8.46", "Ge 0.00 8.49 8.46", "Ge 5.66 2.83 8.46"]}, "run_times": ["r²SCAN+rVV10 relaxation of the starting surface in our DFT code, with other functionals' single points (72 atoms): 644 s on 16 vCPUs (AMD EPYC).", "r²SCAN+rVV10 relaxations of a gas in our DFT code, with other functionals' single points, 8 runs (1 to 5 atoms): 29 to 864 s each on 8 vCPUs (AMD EPYC, Intel Xeon).", "r²SCAN+rVV10 relaxations with the treatment undone, in our DFT code (72 atoms): 275 s on 16 vCPUs (Intel Xeon Platinum 8488C).", "r²SCAN+rVV10 relaxations of the surfaces that products leave behind, in our DFT code, with other functionals' single points, 2 runs (71 to 78 atoms): 2,861 to 8,701 s each on 16 vCPUs (AMD EPYC).", "HSE06 single points in our DFT code, from r²SCAN+rVV10's states (71 atoms): 132 s on one H200.", "basin hopping on the learned potentials PET-MAD-XS and PET-MAD-S (1.6), 2 runs (80 atoms): 1,074 to 1,427 s each on 16 vCPUs (AMD EPYC, Intel Xeon).", "r²SCAN+rVV10 relaxations of a coverage's candidates in our DFT code, with other functionals' single points (80 atoms): 2,803 s on 16 vCPUs (AMD EPYC).", "relaxations with a learned potential, and not DFT, 2 runs (80 atoms): 1 s each on one shared H100.", "HSE06 single points in our DFT code, from r²SCAN+rVV10's states (80 atoms): 5,400 s on 32 vCPUs (AMD EPYC).", "a look for atoms to remove, on the learned potential PET-MAD-S (1.6): 30 s on 16 vCPUs (Intel Xeon)."]}